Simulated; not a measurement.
{"formula": "BaCa2MgSi2O8", "space_group": "P-3", "property": "point defect", "of": {"defect": "Li on Ca's site"}, "method": {"name": "HSE06 supercell at one k-point, with the atoms held where r²SCAN left them after a search in PBEsol, and corrected for its size", "program": "VASP 6.6.1, with our DFT code for the band gap and the permittivities, and pydefect 0.10.1 for the correction", "known_error": "Only two deep acceptors' levels were checked, which were 0.06 and 0.13 eV deeper than measured; it binds localised holes less deeply than our study in r²SCAN, by up to 2 eV in the widest gaps."}, "notes": ["Charges from +1 to −1 were calculated, in a supercell of 112 atoms whose images lie 10.9 Å apart. There, at one mean-value k-point, away from Γ, VASP relaxed eleven defect structures with PBEsol, and then, with r²SCAN, the best at each charge that the defect held. A relaxation stops, often at its first step in the second functional, once it is predicted to gain under 4 meV more in the first or 8 meV in the second, and that gain is counted. One that runs out of steps may have up to 50 meV left. The size correction (after Kumagai and Oba) uses a static permittivity of 10.2 to 13.8 by axis.", "Only the nearest neighbours are listed, so longer bonds may be left out.", "The remaining notes are on the crystal's structure and ground state.", "The gap in r²SCAN is typically 20 to 30% too narrow, by our tests."], "caution": "Some of these results are doubtful; see the notes after them.", "structure": {"cell": {"a": 5.425, "c": 6.8}, "sites": [["Ba", "1a", 0, 0, 0], ["Ca", "2d", "1/3", "2/3", 0.3407], ["Mg", "1b", 0, 0, 0.5], ["Si", "2d", "1/3", "2/3", 0.7727], ["O", "2d", "1/3", "2/3", 0.0085], ["O", "6g", 0.1163, 0.3544, 0.6752]], "relaxed_in": "r²SCAN", "starting_structure": "a measured one from the Crystallography Open Database"}, "values": {"host_band_gap_eV": 6.93, "stable_charges": [0, -1], "further_charges_may_be_stable": true, "transition_levels": [{"charges": "0/-1", "above_valence_band_eV": 0.85, "below_conduction_band_eV": 6.08}]}, "ground_state": {"method": "r²SCAN", "program": "our DFT code", "energy_above_hull_meV_per_atom": 0, "magnetic_order": "none"}, "notes_on_the_results": {"notes": ["VASP then ran HSE06 on two of the defect's structures and on the perfect cell, with the atoms held. Those are the states that were stable in r²SCAN or might become so, and the hybrid hasn't tested any other charge. The valence-band top is the perfect cell's highest level, moved by r²SCAN's step from its k-point to the true top, and the gap of 6.9 eV is HSE06's by our DFT code.", "As the Fermi level rises through the gap, the defect's charge goes from 0 to −1. (0/−1) lies 0.85 eV above the valence-band top and 6.08 eV below the conduction-band bottom. No positive state was found to be stable in the gap (but no starting structure put a second hole into the first one's distortion).", "Counting from the valence-band top, the study from r²SCAN's energies, in the same gap, has (0/−1) at 1.45 eV. That study's energy at a charge of 0 isn't plain r²SCAN's, whose self-interaction tends to spread a carrier. The trapped hole's energy is taken from its orbital, as calculated in the same structure without that carrier.", "At a charge of −1, it has 3 O at 1.92 to 2.19 Å, where Ca had 7 O at 2.26 to 2.73 Å (of which 4 O are now 2.97 to 3.28 Å away), and lies 0.6 Å off the site. At a charge of 0, with one unpaired electron and 88% of the atoms' spin on two O, it has 3 O at 1.87 to 2.16 Å, where Ca had 7 O at 2.26 to 2.73 Å (of which 4 O are now 2.99 to 3.36 Å away), and lies 0.5 Å off the site.", "With self-interaction taken out, the study in r²SCAN traps a hole 1.45 eV from the valence-band top, at a charge of 0. Methods can differ by half an eV or more on such a carrier, even on one structure.", "HSE06 often makes so wide a gap too narrow, by a few tenths of an eV or, in the widest, by over 2 eV, so levels may lie further from one edge or both than is given, and one just inside the true gap may be missed.", "The remaining notes are on the crystal's structure and ground state.", "Learned potentials relaxed some other structures of this formula and put them higher, and DFT didn't calculate them, so one may still be lower."]}, "run_times": {"this_property": ["Our DFT code, r²SCAN single point (14 atoms, 72 k-points): 8 s on 4 vCPUs (AMD EPYC).", "Our DFT code, HSE06 single point with band energies (14 atoms, 36 k-points, bands at 1 k-point): 34 s on 16 vCPUs (AMD EPYC).", "Our DFT code, r²SCAN single point with band energies (14 atoms, 135 k-points, bands at 4 k-points): 8 s on 4 vCPUs (AMD EPYC).", "Our DFT code, r²SCAN DFPT Γ-point phonons, permittivity and Born charges with their ground state (14 atoms, 72 k-points, further k-points of its own for the field's response): 18 s on 16 vCPUs (AMD EPYC).", "pydefect, finite-size charge corrections, 25 runs: 2 to 6 s each on 4 vCPUs, summing to 81 s.", "Its runs, timed or not, include those on the perfect crystal, and the semilocal search for the defect's structures."]}}